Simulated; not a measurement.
{"material": "amorphous SiO₂/largely crystalline HfO₂ with an oxide layer of 75% P and 25% Nd", "family": "dipole layers between amorphous silica and largely crystalline hafnia", "design": {"dopant": "P", "codopant": "Nd", "share": 25}, "added_cations_1e14_per_cm2": {"Nd": 1.81, "P": 5.44}, "method": "Learned potentials made this structure. NEP89 quenched the two films, and PET-MAD relaxed them, and then, with every mass set to 25 u, melted the middle of the stack at 5000 K, held it at 3200 K for 4.5 ps, cooled it to 1400 K in 9 ps and then to 100 K, and relaxed it. r²SCAN in our DFT code at 500 eV (PAW, Γ point, dipole correction) then relaxed it for up to 12 steps, towards 0.12 eV/Å. Atoms tagged 0 stayed where the potentials put them, and those tagged 2 moved as one body. The undoped stacks' and crystalline oxides' values were calculated beforehand in our DFT code, with the same PAW files. A threshold shift is the vacuum step of a blank, which is the same stack with a layer of HfO₂, less this stack's. The learned potential is poor for open 4f shells, so it melted La in place of Nd, and only the DFT relaxation tells the two apart. There Nd is trivalent, with its 4f electrons held in the core, so their levels are left out of the gap. In trials with P alone, no chain of bonds joined the silica to the hafnia in 3 of 16 cells. The shift of such a cell is that of two separate faces with the oxide between them, and not of a bonded gate stack.", "check_against_measurements": "This method missed its check: for six elements, differences between mean shifts were 0.32 V off, where 0.25 was allowed and predicting no change gives 0.44. That supports a large change's direction, and not its size. The other quantities are unchecked. No measured shift was compared for Nd. No measured shift was compared for P.", "limits": "There is no silicon channel, gate metal or fixed charge, and the layer was put at the interface by hand. The potentials have no explicit long-range electrostatics. PET-MAD's energies favour large dipoles more than r²SCAN's do, so it probably exaggerates differences between layers. The slab's free faces can set its gap. The melt's height is fixed by an assumed volume for each oxide, which the added thickness mostly repeats.", "note": "This is one small glass. Its step scatters from glass to glass by 0.6 to 1.2 V, depending on the layer, so only the mean of many is a prediction. A state's shares are as our DFT code divides it among the atoms, and another division would give other shares.", "caution": "Some of these results are doubtful; see the notes after them.", "zero_of_the_shifts": "The blank only adds HfO₂ to HfO₂, which should shift nothing, yet its vacuum step lies 0.26 ± 0.05 V from that of the stack with no layer, for an unknown cause. So the zero of these shifts is unsure by about that much, and those from the blank were mostly more negative than the measured ones.", "threshold_shift_of_all_cells_V": {"mean": -0.706, "standard_error": 0.099, "cells": 126, "mean_from_the_stack_with_no_layer": -0.432}, "r2SCAN": {"vacuum_step_hafnia_less_silica_eV": -1.998, "slab_gap_eV": 3.806, "highest_filled_state_shares": {"Si": 0.04, "O": 0.96, "Hf": 0.01, "Nd": 0.0, "P": 0.0}, "lowest_empty_state_shares": {"Si": 0.0, "O": 0.4, "Hf": 0.6, "Nd": 0.0, "P": 0.01}, "threshold_shift_V": 0.023, "largest_force_left_eV_per_angstrom": 0.058, "dopants": {"Nd": {"effective_coordination_number": 5.12, "oxygen_bond_angstrom": 2.393, "share_of_its_oxygens_on_Si": 0.36, "share_of_its_oxygens_on_Hf": 0.27}, "P": {"effective_coordination_number": 3.84, "oxygen_bond_angstrom": 1.538, "share_of_its_oxygens_on_Si": 0.0, "share_of_its_oxygens_on_Hf": 0.68}}, "Si_O_Si_bridges": 45, "oxygens_on_one_Si": 6, "O_O_bonds": 0}, "structure_from_the_learned_potentials": {"cell_angstrom": [10.5, 10.5, 30.0], "elements": "Si Si O O O Si O Si Si O O Si O O Si O O O O O O Si O O Si Si Si Si O O O Si O O O O Si O Si O O O O O Si O O O Si O O Si O Si O O Si O O O Si O Si O O O O O Si O Si O O O O Hf O Hf O Hf O O Hf O Hf Hf O O Hf O O O Hf O Hf O Hf O O O Hf O Hf O Hf Hf O Hf O O O O O O O O O O O O Hf O O O O Hf Hf O O Hf O O O Hf Hf Hf O Hf O O Hf O O O O O O O O Nd P O P O P P O Nd O O O O O O P O O P O O", "tags": "01101100010001111011011010111101100111011111110010010011101000001100010021211111222212222112121221111122111221211121212122121212122221222111221111111111111111111111111111", "positions_angstrom": [[5.265, 9.789, 6.174], [7.573, 5.759, 9.238], [1.485, 6.176, 13.425], [4.364, 3.748, 6.578], [8.681, 5.304, 10.346], [1.83, 4.627, 13.758], [2.082, 4.79, 7.229], [4.171, 7.804, 8.187], [0.012, 1.104, 6.901], [3.886, 9.76, 11.797], [4.382, 6.175, 7.906], [0.307, 8.926, 5.909], [2.952, 1.602, 7.384], [9.982, 1.516, 13.337], [9.17, 8.555, 11.3], [8.216, 3.34, 12.958], [6.842, 5.886, 12.82], [5.263, 8.869, 7.551], [10.042, 3.187, 11.091], [9.296, 10.048, 11.79], [6.665, 4.502, 8.699], [3.841, 8.235, 11.3], [1.811, 2.939, 9.112], [0.81, 10.486, 6.012], [0.78, 0.544, 13.819], [8.231, 9.89, 6.146], [1.106, 6.76, 11.968], [6.558, 7.029, 11.751], [3.134, 4.202, 12.866], [1.68, 0.463, 12.481], [0.596, 0.721, 8.399], [6.969, 2.441, 12.31], [0.418, 3.89, 13.388], [3.448, 6.298, 5.538], [4.139, 8.991, 5.248], [7.685, 8.206, 11.948], [2.973, 0.541, 11.534], [6.884, 2.671, 10.696], [2.056, 1.378, 8.717], [2.381, 7.601, 11.494], [9.296, 8.266, 9.722], [8.089, 8.618, 14.934], [6.597, 6.683, 10.147], [5.65, 3.248, 12.975], [10.137, 4.608, 10.294], [3.788, 1.875, 11.858], [1.498, 8.148, 5.118], [10.365, 4.466, 8.705], [9.802, 2.992, 12.687], [6.758, 9.815, 5.487], [2.825, 8.132, 7.329], [5.887, 3.403, 9.637], [8.307, 6.558, 7.998], [2.994, 7.885, 5.721], [4.094, 8.142, 9.718], [2.666, 0.547, 9.936], [4.26, 3.384, 12.066], [8.932, 0.849, 6.538], [10.269, 7.628, 12.043], [9.318, 9.075, 5.22], [3.603, 5.219, 6.799], [0.397, 2.699, 6.79], [4.455, 2.186, 7.185], [5.073, 0.924, 6.348], [4.698, 4.007, 10.615], [0.806, 5.526, 10.936], [5.297, 2.321, 8.584], [10.45, 8.149, 7.327], [1.056, 3.74, 7.899], [5.049, 7.519, 12.068], [9.045, 8.014, 8.157], [8.076, 9.159, 7.579], [2.185, 5.698, 24.822], [2.623, 7.245, 20.53], [9.18, 5.698, 24.819], [9.056, 8.103, 19.34], [9.216, 8.078, 17.231], [4.137, 5.894, 20.818], [2.162, 9.249, 17.231], [7.483, 0.301, 20.621], [9.174, 2.889, 24.878], [2.179, 0.448, 24.828], [0.431, 1.74, 24.456], [0.435, 0.486, 22.873], [1.307, 0.845, 17.045], [9.187, 9.577, 23.359], [9.185, 0.45, 24.83], [0.431, 3.213, 23.07], [3.932, 6.988, 24.454], [0.705, 2.736, 17.97], [5.741, 7.159, 20.579], [5.682, 8.138, 24.882], [7.433, 5.588, 20.73], [5.678, 0.448, 24.815], [8.484, 10.21, 13.648], [7.44, 0.481, 22.872], [2.183, 4.326, 23.351], [9.238, 6.844, 20.891], [0.543, 7.747, 19.341], [7.325, 9.276, 19.258], [2.448, 2.911, 19.16], [0.769, 10.407, 18.96], [9.178, 4.324, 23.353], [7.418, 5.734, 22.872], [0.777, 6.192, 20.739], [2.2, 8.955, 19.42], [7.812, 2.132, 17.56], [5.675, 4.328, 23.355], [2.185, 2.89, 24.879], [9.211, 9.639, 21.064], [2.182, 8.14, 24.88], [2.978, 4.477, 17.907], [1.906, 9.807, 21.187], [0.951, 2.406, 20.479], [7.437, 8.459, 23.07], [9.144, 4.367, 21.219], [5.678, 5.696, 24.833], [8.99, 1.567, 20.242], [3.92, 0.479, 22.867], [7.625, 6.648, 18.995], [5.683, 9.57, 23.351], [5.675, 2.888, 24.879], [1.581, 1.122, 15.097], [3.933, 8.455, 23.062], [2.942, 1.562, 17.873], [3.927, 1.739, 24.448], [9.788, 3.357, 19.614], [3.929, 3.202, 23.054], [5.661, 4.617, 21.245], [7.432, 6.988, 24.456], [0.435, 8.459, 23.06], [0.437, 5.736, 22.867], [7.425, 3.208, 23.06], [0.309, 0.541, 20.795], [0.435, 6.992, 24.45], [2.184, 9.576, 23.353], [3.937, 5.732, 22.871], [5.954, 7.84, 18.588], [8.908, 4.322, 17.942], [4.479, 8.431, 17.265], [7.428, 1.742, 24.45], [9.187, 8.138, 24.882], [2.424, 4.676, 21.054], [7.296, 3.7, 19.494], [4.548, 5.509, 16.063], [5.563, 10.314, 21.277], [7.105, 0.928, 12.73], [1.976, 4.423, 15.322], [6.812, 7.518, 16.726], [0.291, 4.931, 16.632], [7.507, 3.646, 17.976], [5.994, 1.125, 19.397], [3.173, 8.303, 16.476], [9.762, 0.842, 16.814], [8.23, 7.647, 16.11], [4.753, 0.53, 20.096], [9.222, 3.115, 15.707], [6.679, 4.964, 14.758], [3.737, 1.625, 20.369], [0.532, 4.97, 19.246], [6.483, 4.205, 17.075], [2.645, 6.807, 17.096], [8.666, 6.239, 15.613], [3.159, 8.368, 15.027], [8.725, 1.778, 16.228], [4.6, 6.113, 18.578], [10.378, 9.807, 14.268], [3.771, 5.646, 17.316], [4.151, 9.783, 19.396], [7.86, 1.037, 15.244]]}, "structure_after_r2SCAN": {"cell_angstrom": [10.5, 10.5, 30.0], "elements": "Si Si O O O Si O Si Si O O Si O O Si O O O O O O Si O O Si Si Si Si O O O Si O O O O Si O Si O O O O O Si O O O Si O O Si O Si O O Si O O O Si O Si O O O O O Si O Si O O O O Hf O Hf O Hf O O Hf O Hf Hf O O Hf O O O Hf O Hf O Hf O O O Hf O Hf O Hf Hf O Hf O O O O O O O O O O O O Hf O O O O Hf Hf O O Hf O O O Hf Hf Hf O Hf O O Hf O O O O O O O O Nd P O P O P P O Nd O O O O O O P O O P O O", "tags": "01101100010001111011011010111101100111011111110010010011101000001100010021211111222212222112121221111122111221211121212122121212122221222111221111111111111111111111111111", "positions_angstrom": [[5.265, 9.789, 6.174], [7.553, 5.773, 9.226], [1.555, 6.272, 13.353], [4.364, 3.748, 6.578], [8.662, 5.34, 10.34], [1.914, 4.734, 13.704], [2.082, 4.79, 7.229], [4.171, 7.804, 8.187], [0.012, 1.104, 6.901], [3.973, 9.793, 11.772], [4.382, 6.175, 7.906], [0.307, 8.926, 5.909], [2.952, 1.602, 7.384], [10.072, 1.614, 13.263], [9.097, 8.556, 11.284], [8.259, 3.435, 12.97], [6.852, 5.965, 12.762], [5.263, 8.869, 7.551], [10.107, 3.298, 11.12], [9.322, 10.049, 11.764], [6.665, 4.502, 8.699], [3.78, 8.274, 11.282], [1.806, 2.936, 9.115], [0.81, 10.486, 6.012], [0.888, 0.657, 13.718], [8.231, 9.89, 6.146], [1.049, 6.869, 11.938], [6.481, 7.071, 11.69], [3.143, 4.236, 12.762], [1.74, 0.529, 12.369], [0.596, 0.721, 8.399], [7.024, 2.518, 12.304], [0.438, 4.032, 13.456], [3.448, 6.298, 5.538], [4.139, 8.991, 5.248], [7.564, 8.296, 11.828], [3.074, 0.578, 11.485], [6.92, 2.701, 10.691], [2.056, 1.378, 8.717], [2.245, 7.826, 11.462], [9.307, 8.259, 9.721], [8.276, 8.619, 14.768], [6.543, 6.696, 10.094], [5.704, 3.328, 12.968], [10.139, 4.693, 10.276], [3.909, 1.89, 11.85], [1.498, 8.148, 5.118], [10.365, 4.466, 8.705], [9.858, 3.119, 12.704], [6.758, 9.815, 5.487], [2.825, 8.132, 7.329], [5.905, 3.402, 9.621], [8.307, 6.558, 7.998], [2.994, 7.885, 5.721], [4.038, 8.156, 9.707], [2.747, 0.569, 9.902], [4.316, 3.421, 12.04], [8.932, 0.849, 6.538], [10.132, 7.6, 12.102], [9.318, 9.075, 5.22], [3.603, 5.219, 6.799], [0.397, 2.699, 6.79], [4.455, 2.186, 7.185], [5.073, 0.924, 6.348], [4.732, 4.036, 10.59], [0.8, 5.649, 10.88], [5.297, 2.321, 8.584], [10.45, 8.149, 7.327], [1.056, 3.74, 7.899], [4.937, 7.448, 12.02], [9.045, 8.014, 8.157], [8.076, 9.159, 7.579], [2.434, 5.889, 24.613], [2.854, 7.402, 20.33], [9.43, 5.889, 24.61], [9.307, 8.249, 19.133], [9.449, 8.055, 17.016], [4.371, 6.066, 20.604], [2.412, 9.403, 17.032], [7.734, 0.469, 20.387], [9.423, 3.079, 24.669], [2.428, 0.638, 24.619], [0.681, 1.93, 24.247], [0.684, 0.677, 22.664], [1.531, 0.974, 16.864], [9.436, 9.768, 23.15], [9.434, 0.64, 24.621], [0.68, 3.403, 22.861], [4.182, 7.178, 24.246], [0.927, 2.899, 17.756], [5.951, 7.351, 20.376], [5.931, 8.328, 24.673], [7.678, 5.757, 20.532], [5.927, 0.638, 24.606], [8.604, 10.3, 13.615], [7.689, 0.671, 22.663], [2.432, 4.516, 23.142], [9.477, 7.028, 20.701], [0.787, 7.897, 19.134], [7.6, 9.452, 19.011], [2.687, 3.064, 18.922], [1.003, 10.538, 18.771], [9.427, 4.514, 23.144], [7.668, 5.925, 22.663], [1.004, 6.33, 20.505], [2.446, 9.099, 19.225], [8.078, 2.23, 17.544], [5.924, 4.518, 23.146], [2.434, 3.081, 24.67], [9.452, 9.813, 20.861], [2.432, 8.331, 24.671], [3.283, 4.638, 17.768], [2.16, 9.972, 20.983], [1.198, 2.565, 20.259], [7.686, 8.649, 22.861], [9.424, 4.559, 21.001], [5.927, 5.886, 24.624], [9.242, 1.745, 20.107], [4.17, 0.669, 22.658], [7.847, 6.82, 18.83], [5.932, 9.76, 23.142], [5.924, 3.079, 24.67], [1.74, 1.298, 14.93], [4.183, 8.645, 22.853], [3.169, 1.701, 17.658], [4.176, 1.929, 24.239], [10.032, 3.502, 19.411], [4.179, 3.393, 22.845], [5.898, 4.816, 21.059], [7.681, 7.178, 24.247], [0.684, 8.649, 22.851], [0.686, 5.926, 22.658], [7.674, 3.399, 22.851], [0.561, 0.702, 20.593], [0.684, 7.182, 24.241], [2.433, 9.767, 23.144], [4.186, 5.922, 22.662], [6.187, 8.024, 18.388], [9.038, 4.482, 17.806], [4.741, 8.616, 17.032], [7.677, 1.932, 24.242], [9.437, 8.328, 24.673], [2.639, 4.856, 20.864], [7.469, 3.832, 19.386], [4.781, 5.635, 15.857], [5.818, 10.488, 21.063], [7.19, 1.02, 12.757], [2.161, 4.563, 15.255], [7.022, 7.514, 16.549], [0.348, 5.0, 16.421], [7.673, 3.741, 17.877], [6.226, 1.274, 19.166], [3.422, 8.459, 16.27], [9.976, 0.927, 16.734], [8.429, 7.638, 15.924], [4.997, 0.69, 19.881], [9.376, 3.175, 15.618], [6.823, 5.0, 14.672], [3.986, 1.789, 20.148], [0.739, 5.144, 18.981], [6.621, 4.192, 16.952], [2.918, 6.97, 16.917], [8.838, 6.224, 15.412], [3.371, 8.51, 14.822], [8.907, 1.845, 16.181], [4.878, 6.299, 18.357], [10.513, 9.935, 14.24], [4.023, 5.806, 17.119], [4.396, 9.935, 19.199], [7.996, 1.075, 15.27]]}, "notes_on_the_results": {"known_limit": "Where our DFT code holds a lanthanide's 4f shell in the core, it uses pslibrary's PAW files with an added f projector. That projector was set by agreement with VASP, so a repeat in VASP isn't wholly independent. "}, "run_times": ["melt and quench of 2 cells with the learned potential PET-MAD, 64 runs (170 atoms): 2,519 to 5,143 s each on 4 vCPUs (AMD EPYC, Intel Xeon).", "r²SCAN relaxation in our DFT code, 127 runs (170 atoms): 147 to 1,183 s each on 16 vCPUs (AMD EPYC, Intel Xeon).", "HSE06 single point in our DFT code, 4 runs (170 atoms): 701 to 963 s each on 16 vCPUs (Intel Xeon).", "r²SCAN relaxation in our DFT code (170 atoms): 905 s on 16 vCPUs (Intel Xeon)."]}